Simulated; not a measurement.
{"formula": "Cu2CdGeSe2S2", "space_group": "C2", "property": "Seebeck coefficient against doping and temperature", "of": {"carriers": "holes"}, "method": {"name": "Boltzmann equation at a constant relaxation time, on r²SCAN's bands with spin–orbit coupling", "program": "The DFT code and BoltzTraP2 26.3.1", "known_error": "In our tests on 18 doped crystals with gaps under 1 eV in r²SCAN, it missed 76 measured coefficients by 24 μV/K in the median, and nine in ten by under 100."}, "notes": ["BoltzTraP2 interpolated the bands from 419 k-points that symmetry leaves distinct, and misses further points near the edges by about 4 meV.", "The undoped values hang on the gap, and the coefficient above all on the assumption that electrons and holes have the same relaxation time. At 300 K they hold only for a perfect crystal, since a real one's defects can outnumber so few carriers.", "Each mass is that of one parabolic band with as many holes and the same conductivity or Seebeck coefficient. Those are of the holes alone, and count the undoped crystal's own among them.", "The values without an axis are for grains of all orientations side by side. In so low a symmetry the axes are the conductivity's principal ones, which are found anew at each doping and temperature.", "While one sign of carrier conducts, the coefficient depends on how the relaxation time changes with energy, and not on its length. The second set of values has scattering in proportion to the density of states, which in doped crystals missed measurements by more, nearly always falling short, and sometimes had the wrong sign.", "Doping only moves the Fermi level in the static crystal's bands, which is crude at 10²¹ per cm³. Phonon drag and polarons are left out, and whether the crystal can be so doped or so heated isn't calculated.", "The remaining notes are on the crystal's structure and ground state.", "r²SCAN puts Cu's and Ag's filled d levels too high, so such a compound's gap is typically 0.6 to 1.1 eV too narrow, and can close."], "caution": "Some of these results are doubtful; see the notes after them.", "values": {"net_doping_per_cm3": [1e+18, 1e+19, 1e+20, 1e+21], "seebeck_coefficient_microvolt_per_K": {"300 K": [562, 368, 196, 69], "600 K": [271, 479, 294, 129], "900 K": [-127, 264, 349, 173]}, "seebeck_coefficient_with_scattering_by_density_of_states_microvolt_per_K": {"300 K": [437, 249, 110, 33], "600 K": [-411, 72, 199, 64], "900 K": [-217, -292, 41, 94]}, "seebeck_coefficient_by_axis_microvolt_per_K": {"best conducting": {"300 K": [538, 345, 180, 62], "600 K": [290, 461, 277, 120], "900 K": [-137, 265, 336, 178]}, "second": {"300 K": [569, 374, 197, 72], "600 K": [296, 484, 298, 134], "900 K": [-111, 288, 355, 169]}, "third": {"300 K": [614, 417, 229, 75], "600 K": [214, 502, 315, 133], "900 K": [-130, 236, 358, 170]}}, "conductivity_over_relaxation_time_1e18_per_ohm_m_s": {"300 K": [0.035, 0.34, 3.3, 30], "600 K": [0.05, 0.31, 3.0, 27], "900 K": [0.46, 0.41, 2.7, 24]}, "conductivity_over_relaxation_time_by_axis_1e18_per_ohm_m_s": {"best conducting": {"300 K": [0.05, 0.49, 4.3, 33], "600 K": [0.059, 0.38, 3.6, 29], "900 K": [0.5, 0.45, 3.0, 26]}, "second": {"300 K": [0.034, 0.34, 3.3, 31], "600 K": [0.051, 0.32, 3.1, 29], "900 K": [0.45, 0.42, 2.8, 26]}, "third": {"300 K": [0.019, 0.19, 2.1, 26], "600 K": [0.042, 0.23, 2.3, 24], "900 K": [0.43, 0.36, 2.2, 21]}}, "undoped_seebeck_coefficient_microvolt_per_K": {"300 K": -540, "600 K": -250, "900 K": -160}, "undoped_seebeck_coefficient_with_scattering_by_density_of_states_microvolt_per_K": {"300 K": -701, "600 K": -326, "900 K": -204}, "undoped_seebeck_coefficient_by_axis_microvolt_per_K": {"best conducting": {"300 K": -503, "600 K": -251, "900 K": -169}, "second": {"300 K": -529, "600 K": -239, "900 K": -148}, "third": {"300 K": -599, "600 K": -261, "900 K": -162}}, "undoped_conductivity_over_relaxation_time_1e18_per_ohm_m_s": {"300 K": 0.00034, "600 K": 0.071, "900 K": 0.51}, "undoped_conductivity_over_relaxation_time_by_axis_1e18_per_ohm_m_s": {"best conducting": {"300 K": 0.0004, "600 K": 0.08, "900 K": 0.56}, "second": {"300 K": 0.00033, "600 K": 0.068, "900 K": 0.5}, "third": {"300 K": 0.00031, "600 K": 0.065, "900 K": 0.48}}, "undoped_carriers_of_each_sign_per_cm3": {"300 K": 1100000000000000.0, "600 K": 2.9e+17, "900 K": 2.6e+18}, "fermi_level_below_the_valence_band_top_eV": {"300 K": [-0.09, -0.03, 0.04, 0.18], "600 K": [-0.25, -0.14, -0.01, 0.16], "900 K": [-0.37, -0.27, -0.09, 0.12]}, "conductivity_mass_in_electron_masses": {"300 K": [0.82, 0.82, 0.86, 0.95], "600 K": [0.92, 0.92, 0.93, 1.0], "900 K": [1.0, 1.0, 1.1, 1.2]}, "seebeck_mass_in_electron_masses": {"300 K": [1.7, 1.7, 2.0, 2.4], "600 K": [2.2, 2.2, 2.3, 2.5], "900 K": [2.4, 2.4, 2.4, 2.5]}, "highest_power_factor_over_relaxation_time_1e10_W_per_m_K2_s": {"300 K": 16, "600 K": 46, "900 K": 72}, "doping_at_that_power_factor_per_cm3": {"300 K": 4e+20, "600 K": 1e+21, "900 K": 1e+21}, "seebeck_coefficient_at_that_power_factor_microvolt_per_K": {"300 K": 111, "600 K": 131, "900 K": 173}, "gap_of_these_bands_eV": 0.43}, "structure": {"cell": {"a": 12.092, "b": 5.626, "c": 5.64, "beta": 117.02}, "sites": [["Cu", "4c", 0.2505, 0, 0.2798], ["Cd", "2a", 0, 0.4955, 0], ["Ge", "2b", 0, 0.015, 0.5], ["Se", "4c", 0.1381, 0.7775, 0.8663], ["S", "4c", 0.1313, 0.2344, 0.4021]], "relaxed_in": "r²SCAN", "starting_structure": "a calculated one from the Open Quantum Materials Database"}, "ground_state": {"method": "r²SCAN", "program": "dft", "energy_above_hull_meV_per_atom": 12, "magnetic_order": "none"}, "notes_on_the_results": {"notes": ["The undoped crystal's own electrons and holes change the coefficient by 10 μV/K or more up to 10¹⁸ per cm³ at 600 K and up to 10¹⁹ at 900 K, and the second set's often at heavier doping and lower temperature too. Those values, of which some even have their sign reversed, hang on the gap, and on giving electrons and holes the same relaxation time. r²SCAN usually makes a gap too narrow. HSE06 gives these bands a gap of 1.18 eV.", "The bands have a gap of 0.43 eV, against a gap of 0.44 eV without spin–orbit coupling.", "Within 0.3 eV of their top, the valence bands have maxima at Γ (one valley), at Γ (one valley, 0.03 eV lower) and at Γ (one valley, 0.07 eV lower).", "The highest power factor is sought among the dopings of 10¹⁷ to 10²¹ per cm³ that give the coefficient the carriers' own sign, and leave the Fermi level within 0.5 eV of the gap. At 900 K it is still rising at one of those limits."]}, "run_times": {"this_property": ["r²SCAN+SOC single point with band energies, 4 runs (8 atoms, 120 k-points): from 24 s (bands at 24 k-points) to 71 s (bands at 177 k-points) on 16 vCPUs (AMD EPYC), summing to 3.1 min.", "BoltzTraP2, band interpolation and Boltzmann transport (8 atoms, 12 bands, 419 irreducible k-points): 42 s on 4 vCPUs (AMD EPYC).", "BoltzTraP2, band interpolation and search for valleys (8 atoms, 12 bands, 419 irreducible k-points): 31 s on 4 vCPUs (AMD EPYC).", "Together these used 54 vCPU-minutes."]}}